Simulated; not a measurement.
{"formula": "Ba4TiSb4", "space_group": "P4_2/nmc", "property": "point defect", "of": {"defect": "C on Sb's site"}, "method": {"name": "r²SCAN+rVV10 supercell at one k-point, searched from several starting structures in PBEsol, corrected for its size, and set against HSE06's band edges", "program": "VASP 6.6.1, with our DFT code for the band edges and the permittivity, and pydefect 0.10.1 for the correction", "known_error": "Twenty-four acceptors' levels were 0.26 eV from measured ones on average, and mostly too deep, and localised holes were up to 0.8 eV too deep; formation energies were 0.5 eV off for Schottky and Frenkel pairs, nearly all in halides, and a like calculation of neutral oxygen vacancies was 0.8 eV off."}, "notes": ["Charges from +1 to −1 were calculated, in a supercell of 54 atoms whose images lie 10.0 Å apart. There, at one mean-value k-point, away from Γ, VASP relaxed eleven defect structures with PBEsol, and then, with r²SCAN+rVV10, the best at each charge that the defect held. A relaxation stops, often at its first step in the second functional, once it is predicted to gain under 4 meV more in the first or 8 meV in the second, and that gain is counted. One that runs out of steps may have up to 50 meV left. The size correction (after Kumagai and Oba) uses a static permittivity of 16.5 to 17.0 by axis.", "The remaining notes are on the crystal's structure and ground state.", "Without spin–orbit coupling, a narrow gap in r²SCAN+rVV10 of a compound of Sb, Te, Hg or Tl can be too wide as well as too narrow.", "With spin–orbit coupling a gap in r²SCAN+rVV10 is usually too narrow, so it needn't be nearer the real one than the gap without."], "caution": "Some of these results are doubtful; see the notes after them.", "structure": {"origin_choice": 2, "cell": {"a": 9.975, "c": 7.267}, "sites": [["Ba", "8g", 0.25, 0.0228, 0.5653], ["Ti", "2a", 0.75, 0.25, 0.75], ["Sb", "8g", 0.25, 0.5249, 0.0484]], "relaxed_in": "r²SCAN+rVV10", "starting_structure": "a calculated one from the Alexandria database"}, "values": {"host_band_gap_eV": 1.09, "stable_charges": [1, 0, -1], "transition_levels": [{"charges": "+1/0", "above_valence_band_eV": 0.2, "below_conduction_band_eV": 0.88}, {"charges": "0/-1", "above_valence_band_eV": 0.25, "below_conduction_band_eV": 0.83}], "formation_energy_with_fermi_level_at_valence_band_top_eV": {"+1": 5.63, "0": 5.83, "-1": 6.08}, "formation_energy_with_fermi_level_in_mid_gap_eV": 5.54, "growth_for_these_energies": {"favours_the_defect": "most", "chemical_potentials_from_elements_at_0_K_eV": {"C": -1.96, "Sb": -0.5}, "in_equilibrium_with": ["the phases into which the crystal would decompose, in its place", "solid Ti₁₀Sb₇ (structure by analogy)", "solid Ti₁₀CSb₆ (structure by analogy)"]}, "unpaired_electrons": {"+1": 0, "0": 1, "-1": 0}}, "ground_state": {"method": "r²SCAN+rVV10", "program": "our DFT code", "energy_above_hull_meV_per_atom": 17, "magnetic_order": "none"}, "notes_on_the_results": {"notes": ["Aligned by the mean electrostatic potential, HSE06's valence-band top lies 0.16 eV below r²SCAN+rVV10's, and its conduction-band bottom 0.13 eV above r²SCAN+rVV10's, whose gap is 0.79 eV with the supercell's settings. These values leave out spin–orbit coupling, which narrows the ground state's gap by 0.15 eV. Unless it is said below, a deep level stays put while those edges move, so its depth changes by that edge's shift.", "At the level (0/−1) the hole is localised on and around one Sb (one with 6 Ba and 1 Ti neighbours). Its energy is taken from the orbital that it empties, in the distorted cell with that orbital filled, since r²SCAN would spread it out, and moves with the valence-band top from r²SCAN to HSE06. In our tests holes that spread this far over their neighbours came out 0.2 to 0.3 eV too deep in a cell of the usual size. So this acceptor may really be shallow.", "At a charge of −1, it has 1 Ti at 1.88 Å and 5 Ba at 2.93 to 3.76 Å, where Sb had 1 Ti at 2.68 Å and 5 Ba at 3.54 to 3.62 Å, and one Ti atom has moved 0.7 Å towards the defect's site. At a charge of +1, it has 1 Ti at 1.88 Å, 1 Sb at 2.26 Å and 2 Ba at 2.96 to 3.67 Å, where Sb had 1 Ti at 2.68 Å and 5 Ba at 3.54 to 3.62 Å (of which 3 Ba are now 4.68 to 5.26 Å away), and lies 1.9 Å off the site. At a charge of 0 the defect has the localised hole. 25% of its orbital is on one Sb, with 21% on one C and 11% on one Ti nearby. The Sb's bond to Ti, of 2.83 Å, shortens by 0.08 Å, and its 6 bonds to Ba, of 3.46 to 3.67 Å, lengthen by between 0.00 and 0.11 Å.", "These energies put the crystal 17 meV per atom above its competing phases of other formulas, which is within the functional's error, so it is taken as level with them, which narrows the chemical potentials' range or fixes them.", "The following capture's numbers are only for information, and aren't settled, since the carrier is loosely trapped, and in GaN such a one's emission came out 0.8 eV too low. At a charge of 0 the defect can capture an electron from the conduction-band bottom, which frees 0.83 eV. The atoms then move, by 3.3 amu^½ Å in mass-weighted distance, and give 0.16 eV to phonons, so the emission peaks at 0.67 eV. Of that relaxation, 0.05 eV is the correction for the cell's size, mostly for the ions' polarisation beyond it. The motion and its forces are only those within the cell. By the forces that set off that motion, the phonons' mean energy is 22 meV, and so the Huang–Rhys factor is 7.5. That makes the band 0.14 eV wide at half its height in the cold, and 0.22 eV at 300 K. The two states' parabolas cross 0.69 eV up, which is the classical barrier to capture without light. Any error in HSE06's gap passes into these energies.", "The charge 0 is stable by only 0.02 eV, which is within this method's error, so it may not be stable at all. Only the nearest neighbours are listed, so longer bonds may be left out.", "The remaining notes are on the crystal's structure and ground state.", "Another structure of this formula, one built by analogy with a form of Ba₄TiAs₄, in space group P-43n, lies 17 meV per atom below the crystal."]}, "run_times": {"this_property": ["Our DFT code, r²SCAN single point, 2 runs (18 atoms): 16 s (16 k-points) and 27 s (54 k-points) on 4 vCPUs (AMD EPYC).", "Our DFT code, r²SCAN single point with band energies, 3 runs (18 atoms, 54 k-points): from 12 s (bands at 9 k-points) to 19 s (bands at 38 k-points) on 16 vCPUs (AMD EPYC), summing to 43 s.", "Our DFT code, HSE06 single point with band energies (18 atoms, 36 k-points, bands at 5 k-points): 5.9 min on 32 vCPUs (Intel Xeon).", "Our DFT code, r²SCAN single point with band energies (18 atoms, 36 k-points, bands at 4 k-points): 32 s on 4 vCPUs (Intel Xeon).", "Our DFT code, r²SCAN DFPT Γ-point phonons, permittivity and Born charges with their ground state (18 atoms, 54 k-points, further k-points of its own for the field's response): 1.8 min on 16 vCPUs (AMD EPYC).", "pydefect, finite-size charge corrections, 21 runs: 1 to 8 s each on 4 vCPUs, summing to 70 s.", "Its runs, timed or not, include those on the perfect crystal, and any on an element, but not those behind its hull of competing phases."]}}